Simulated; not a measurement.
{"formula": "SrCaIn4O8", "space_group": "R3m", "property": "band gap under pressure", "method": {"name": "r²SCAN, from cells of slightly less and more volume with the shape and atoms relaxed, at 0 K", "program": "dft", "known_error": "In our tests of r²SCAN on nine mostly stiff crystals without moments, the gap's dE/d ln V was on average 1.0 eV from the measured one and its dE/dP 7 meV per GPa, though a soft crystal's error per GPa can be many times that."}, "notes": ["The remaining notes are on the crystal's structure and ground state.", "The gap of an oxide of Zn, Cd, In or tetravalent Sn in r²SCAN is often half the real one."], "values": {"gap_slope_with_pressure_meV_per_GPa": 27.0, "gap_slope_with_log_volume_eV": -3.46, "least_direct_gap_slope_with_log_volume_eV": -3.83, "hydrostatic_bulk_modulus_GPa": 128}, "structure": {"cell": {"a": 6.607, "c": 16.298}, "sites": [["Sr", "3a", 0, 0, 0], ["Ca", "3a", 0, 0, 0.3765], ["In", "3a", 0, 0, 0.7591], ["In", "9b", 0.1633, 0.8367, 0.2121], ["O", "3a", 0, 0, 0.1429], ["O", "3a", 0, 0, 0.6235], ["O", "9b", 0.1592, 0.8408, 0.4697], ["O", "9b", 0.1865, 0.8135, 0.9494]], "relaxed_in": "r²SCAN", "starting_structure": "a calculated one from the Alexandria database"}, "ground_state": {"method": "r²SCAN", "program": "dft", "energy_above_hull_meV_per_atom": 104, "band_gap_eV": 1.26, "magnetic_order": "none"}, "notes_on_the_results": {"notes": ["With 2% less and more volume (steps of 0.02 in ln V), and the shape and atoms relaxed, the pressure changes by +2.68 and −2.44 GPa, which is a bulk modulus of 128 GPa. Each 1% of volume changes a by 0.32% and c by 0.36%.", "The r²SCAN gap changes by +70 meV when squeezed and by −68 meV when stretched, so dE/d ln V is −3.46 eV and dE/dP is 27.0 meV per GPa.", "The least direct gap changes by +78 meV when squeezed and by −75 meV when stretched, so its dE/d ln V is −3.83 eV and its dE/dP is 29.9 meV per GPa."]}, "run_times": {"this_property": ["r²SCAN relaxation in a fixed cell, 5 runs (14 atoms, 6×6×6 k-mesh): from 9 s (2 steps) to 18 s (5 steps) on 16 vCPUs (AMD EPYC), summing to 72 s.", "r²SCAN single point with band energies, 3 runs (14 atoms): from 18 s (50 k-points, bands at 26 k-points) to 19 s (4×4×4 k-mesh, bands at 26 k-points) on 4 vCPUs (AMD EPYC), summing to 56 s.", "Together these used 23 vCPU-minutes."]}}